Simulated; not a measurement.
{"formula": "Al", "space_group": "Fm-3m", "property": "dilute substitutional solute", "of": {"solute": "As"}, "method": {"name": "r²SCAN supercell, relaxed in a fixed cell and corrected for its strain", "program": "dft", "known_error": "In pure non-magnetic metals, plain r²SCAN missed 22 measured heats of solution by 0.13 eV on average and up to 0.5, 32 changes of volume by 0.6 Å³ and up to 3.8, with transition metals' the worst, and 18 bindings with a vacancy by 0.07 eV and up to 0.2, and all three heats at saturation were 0.3 to 0.7 eV too high."}, "notes": ["One atom of As took the place of one of Al in a supercell of 48 atoms that repeats every 9.8 Å, and the atoms were relaxed in the fixed cell.", "No site between the atoms was calculated. Each relaxation kept its starting symmetry, so a lower form with less would have been missed. Zero-point motion and the entropy of vibrations are left out."], "caution": "The crystal's structure or ground state is in some doubt; see the notes after the results.", "structure": {"cell": {"a": 3.993}, "sites": [["Al", "4a", 0, 0, 0]], "relaxed_in": "r²SCAN", "starting_structure": "a measured one from the Crystallography Open Database"}, "values": {"replaces": "Al", "heat_of_solution_from_its_element_eV": 0.65, "heat_of_solution_at_saturation_eV": 1.9, "change_of_volume_Å3_per_solute_atom": 2.9, "strongest_binding_with_a_neighbouring_vacancy_eV": 0.24}, "ground_state": {"method": "r²SCAN", "program": "dft", "energy_above_hull_meV_per_atom": 0, "magnetic_order": "none"}, "notes_on_the_results": {"notes": ["Its heat of solution is 0.65 eV, counted from black As (space group Cmce, not its usual form). At saturation the heat is 1.90 eV, with a chemical potential, counted from the element at 0 K, of −1.25 eV for As, in equilibrium with solid AlAs from the Materials Project. The higher that is, the less dissolves.", "Relaxing moves the nearest atoms: 12 Al by 0.02 Å outwards on average. By the cell's stress and the host's bulk modulus, each atom of As would swell the crystal by 2.9 Å³, or 18% of a mean atom's volume. No moment was put on the solute.", "Its binding energy with a vacancy of Al at 2.82 Å is 0.24 eV, so they attract. There the As moves 0.21 Å towards the empty site. That is counted from the solute and the vacancy in cells of their own, with every cell corrected for its strain.", "The remaining notes are on the crystal's structure and ground state.", "Learned potentials relaxed some other structures of this formula and put them higher, and DFT didn't calculate them, so one may still be lower."]}, "run_times": {"this_property": ["Choice of a supercell: 5 s on 16 vCPUs (Intel Xeon).", "r²SCAN single point, 3 runs (1 atom, 10,080 k-points): 21 to 46 s each on 4 vCPUs (Intel Xeon), summing to 1.8 min.", "r²SCAN single point, 3 runs (210 k-points): from 42 s (48 atoms) to 1.7 min (47 atoms) on 16 vCPUs, summing to 3.5 min.", "r²SCAN relaxation in a fixed cell, 6 runs (3×3×3 k-mesh): from 11 s (48 atoms, 4 steps) to 21 s (47 atoms, 5 steps) on 16 vCPUs, summing to 90 s.", "Together these used 88 vCPU-minutes.", "Its runs, timed or not, include those on the perfect crystal, but not any shared ones behind its elements' energies and its competing phases."]}}